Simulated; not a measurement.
{"formula": "ScFe6Sn6", "space_group": "P6/mmm", "property": "surface energy and work function", "of": {"face": "(0 0 0 1)", "termination": "half a plane of Sn, with Sn at 1.50 Å beneath it as cut"}, "method": {"name": "r²SCAN on a slab", "program": "dft", "known_error": "In our r²SCAN tests on four faces of Fe and Ni, work functions were 0.25 to 1.0 eV too low, and Fe's mean surface energy matched measurement; other magnets' are untested."}, "notes": ["The slab was started in the crystal's magnetic order, and no other was tried at the face.", "The surface stress is rough: in our test on one face of a metal, it went from 0.8 to 1.9 N/m with the mesh and the thickness.", "The moments are sizes, for each element's outermost atoms, however deep those lie. Each is within a sphere whose radius is about 0.4 of its atom's shortest bond, so a change in that bond at the face changes the value by that alone.", "The cut leaves half of one plane on each side, and a face that ends in a whole plane can have very different values.", "The cut breaks 32.1 Sn–Sn (3.01 to 3.44 Å) and 24.1 Fe–Sn (2.74 Å) bonds per nm², for the two new faces together.", "The slab is bare and stoichiometric. A learned potential (PET-OMat) chose its cut and starting positions, from which r²SCAN relaxed it. A reconstruction may have been missed, and no other thickness was tried.", "The values leave out spin–orbit coupling.", "The remaining notes are on the crystal's structure and ground state.", "r²SCAN puts the magnetic metals Cr, Fe and Co too low in energy beside many of their compounds, so one that has been made can seem unstable, most of all where that element is among its competing phases. r²SCAN puts grey tin, the reference for Sn, about 0.1 eV per atom too far below white tin, the metal (against the real difference in Mehl et al., arXiv:2010.07168). So a metal's formation energy can be about 0.1 eV too high for each Sn atom, as our fit to measured intermetallics also finds, with a wide scatter. That changes its energy above the hull only where elemental Sn is a competing phase.", "r²SCAN can give a metal moments that are too large, or that the real one lacks, and can choose the wrong order."], "structure": {"cell": {"a": 5.367, "c": 8.91}, "sites": [["Sc", "1a", 0, 0, 0], ["Fe", "6i", 0.5, 0, 0.2467], ["Sn", "2c", "1/3", "2/3", 0], ["Sn", "2d", "1/3", "2/3", 0.5], ["Sn", "2e", 0, 0, 0.3311]], "relaxed_in": "r²SCAN", "starting_structure": "a calculated one from the Materials Project", "slab": {"atoms": 52, "thickness_A": 17.8, "surface_cell": {"a": 5.37, "b": 9.3, "gamma": 90.0}}}, "values": {"surface_energy_J_per_m2": 0.98, "work_function_eV": 4.74, "tensile_surface_stress_averaged_over_directions_N_per_m": 3.0, "outer_atoms_move_out_from_slab_middle_A": {"Sn": 0.1}, "moment_within_spheres_of_topmost_atoms_μB": {"Fe": 2.88}, "their_moment_within_spheres_in_the_crystal_μB": {"Fe": 2.7}}, "ground_state": {"method": "r²SCAN", "program": "dft", "energy_above_hull_meV_per_atom": 51, "magnetic_order": "antiferromagnetic"}, "notes_on_the_results": {"notes": ["Another cut of this face gives 1.0 J/m², as the mean of its two sides."]}, "run_times": {"this_property": ["The learned potential PET-OMat, first guess at the structure, which DFT may not use (13 atoms): 14 s on 4 vCPUs (AMD EPYC).", "The learned potential PET-OMat, screening and relaxations of candidate slabs, 3 runs (at most 96 atoms): from 53 s (1 face) to 2.9 min (12 faces) on 16 vCPUs, summing to 4.7 min.", "r²SCAN relaxation in a fixed cell (26 atoms, 49 k-points, spin-polarised, cell with vacuum, 4 steps): 5 s on one H100 GPU.", "r²SCAN relaxation in a fixed cell (52 atoms, 28 k-points, spin-polarised, cell with vacuum, 5 steps): 3.0 min on 16 vCPUs (AMD EPYC).", "r²SCAN single point (26 atoms, 121 k-points, spin-polarised, cell with vacuum): 1.8 min on 4 vCPUs (Intel Xeon 6975P-C).", "r²SCAN single point, 4 runs (spin-polarised): from 22 s (13 atoms, 968 k-points) to 4.4 min (13 atoms, 1,056 k-points) on 16 vCPUs, summing to 10 min.", "r²SCAN single point (13 atoms, 1,078 k-points, spin-polarised): 7 s on one H100 GPU.", "r²SCAN relaxation in a fixed cell, 2 runs (39 atoms, spin-polarised, cell with vacuum, 5 steps): 2.7 min (35 k-points) and 3.7 min (28 k-points) on 16 vCPUs (AMD EPYC).", "r²SCAN single point, 2 runs (39 atoms, spin-polarised, cell with vacuum): 3.1 min (77 k-points) and 5.0 min (66 k-points) on 16 vCPUs (AMD EPYC).", "Together these used 8.8 vCPU-hours and 13 s of an H100.", "These runs were for 4 cuts of its faces together."]}}